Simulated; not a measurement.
{"material": "Cu(111) on Ta₂C(0001) (anti-CdI₂ structure)", "family": "metal films on conducting carbides and nitrides", "design": {"metal": "Cu(111)", "substrate": "Ta2C(0001)"}, "interface": "Cu(111) on Ta₂C(0001) (anti-CdI₂ structure)", "metal_structure": "fcc", "model": "A clean film on a clean face, at 0 K. It is strained to a common cell with at least six of its atoms to a layer, and never to a smaller one or a multiple of that, even where the two lattices match, so it usually meets the face at many different sites. The work of adhesion is the work to part them, or twice the metal's surface energy if that is less. The contact angle follows from it by the Young–Dupré equation.", "method": "r²SCAN+rVV10 with PAW at 450 eV, in the DFT code. The learned potential PET-MAD searched for the face's reconstruction and the film's placing, and DFT relaxed the lowest that it found, with the ceramic's lower half held and the film's outer layers rigid. There is no dipole correction. Each material's crystal and surface energy, and an insulator's band edges, were calculated once beforehand, and aren't among this design's timed runs.", "check_against_measurements": {"summary": "The work of adhesion was compared with published wetting, mostly read at second hand (Samsonov 1980, Xiao 1996, Nicholas 1998, Frage 2002, and others). Nearly all is of liquid drops, whose works were divided by 0.78, the median ratio of the liquids' measured tensions to the calculated surface energies. Only six pairs on these crystals were scored, too few for a verdict. Changes between Ag, Cu, Co and Ni on TiN were 0.89 J/m² off, against 1.68 for predicting none. The one change of substrate was 2.7 J/m² off, against a single doubtful angle for Co on ZrN, so the least change is supported only for a change of metal. On TiN and TiC, Ag, Cu, Co and Sn came out 0.5 to 1.2 J/m² too high. Pairs that reacted in the laboratory or were disputed were left out, though some are allowed here, such as Co on TiC. The angle was not scored, and the height is unchecked. Those six are all on the rock salt structure. Two that were found later, Cu on Mo₂C and Ag on Ti₂SnC, were missed by 0.1 and 0.2 J/m². The second was calculated to wet fully, so its value is just twice silver's surface energy. The other structures are unchecked, as are films of Sb, Bi and compounds.", "properties": {"work of adhesion": {"bar": "missed, with an error in a change of 1.30 J/m² where at most 0.45 was allowed, on 4 independent changes where 8 were needed", "least_change_taken_as_resolved": "1.5 J/m²"}}}, "known_limit": "The work to part is the strained film's, while the metal's surface energy is the unstrained one. The contact angle, the cap on the work of adhesion and any interface energy therefore mix the two, and may be biased where the strain changes the film's area by over 5%, as it does in this cell. The size of that bias wasn't calculated.", "work_of_adhesion_J_per_m2": 3.71, "work_to_part_J_per_m2": 4.48, "work_to_part_before_sides_relax_J_per_m2": 4.87, "work_to_part_by_PET_MAD_J_per_m2": 3.91, "contact_angle_degrees": 0, "metal_surface_energy_J_per_m2": 1.85, "ceramic_surface_energy_mean_of_both_faces_J_per_m2": 3.41, "first_layer_above_highest_ceramic_atom_angstrom": 2.15, "first_layer_to_nearest_ceramic_atom": {"Cu–Ta": {"least_angstrom": 2.47, "mean_angstrom": 2.61}, "Cu–C": {"least_angstrom": 3.45, "mean_angstrom": 3.61}}, "in_the_top_angstrom_of_a_cell_of_the_bare_face": "1 Ta", "area_angstrom2": 75.0, "film_principal_strains": [0.0253, 0.0253], "angle_as_laid_between_film_shortest_in_plane_bond_and_face_shortest_repeat_degrees": 13.9, "k_mesh": [3, 3, 1], "crystals": ["Ta₂C is indexed in P-3m1, with a = 3.103 Å, c = 4.933 Å, as DFT relaxed it. It started from the Crystallography Open Database's entry 8101059, which PET-MAD relaxed first."], "structure_relaxed_by_PET_MAD": {"cell_angstrom": [[-4.654, 8.061, 0.0], [-9.308, 0.0, 0.0], [0.0, 0.0, 26.808]], "elements": ["Ta", "Ta", "Ta", "Ta", "Ta", "Ta", "Ta", "Ta", "Ta", "C", "C", "C", "C", "C", "C", "C", "C", "C", "Ta", "Ta", "Ta", "Ta", "Ta", "Ta", "Ta", "Ta", "Ta", "Ta", "Ta", "Ta", "Ta", "Ta", "Ta", "Ta", "Ta", "Ta", "C", "C", "C", "C", "C", "C", "C", "C", "C", "Ta", "Ta", "Ta", "Ta", "Ta", "Ta", "Ta", "Ta", "Ta", "Cu", "Cu", "Cu", "Cu", "Cu", "Cu", "Cu", "Cu", "Cu", "Cu", "Cu", "Cu", "Cu", "Cu", "Cu", "Cu", "Cu", "Cu", "Cu", "Cu", "Cu", "Cu", "Cu", "Cu", "Cu", "Cu", "Cu", "Cu", "Cu", "Cu", "Cu", "Cu", "Cu", "Cu", "Cu", "Cu", "Cu", "Cu", "Cu", "Cu", "Cu", "Cu", "Cu", "Cu", "Cu", "Cu", "Cu", "Cu", "Cu", "Cu", "Cu", "Cu"], "positions_angstrom": [[-1.55, 0.895, 5.5], [-4.653, 0.895, 5.5], [-7.756, 0.895, 5.5], [-3.101, 3.582, 5.5], [-6.204, 3.582, 5.5], [-9.307, 3.582, 5.5], [-4.653, 6.269, 5.5], [-7.756, 6.269, 5.5], [-10.858, 6.269, 5.5], [-13.962, 8.061, 6.71], [-7.756, 8.061, 6.71], [-10.859, 8.061, 6.71], [-10.859, 2.687, 6.71], [-4.654, 2.687, 6.71], [-7.756, 2.687, 6.71], [-12.411, 5.374, 6.71], [-6.205, 5.374, 6.71], [-9.308, 5.374, 6.71], [-3.103, 1.791, 7.956], [-6.206, 1.791, 7.956], [-9.308, 1.791, 7.956], [-4.654, 4.478, 7.956], [-7.757, 4.478, 7.956], [-10.86, 4.478, 7.956], [-6.206, 7.166, 7.956], [-9.308, 7.166, 7.956], [-12.411, 7.166, 7.956], [-1.549, 0.903, 10.413], [-4.66, 0.895, 10.392], [-7.765, 0.895, 10.412], [-3.096, 3.58, 10.399], [-6.213, 3.58, 10.398], [-9.305, 3.579, 10.412], [-4.655, 6.28, 10.399], [-7.757, 6.277, 10.391], [-10.857, 6.269, 10.39], [-0.007, -0.0, 11.672], [-3.105, 0.014, 11.65], [-6.214, -0.008, 11.65], [-1.546, 2.694, 11.672], [-4.659, 2.686, 11.624], [-7.751, 2.682, 11.669], [-3.098, 5.371, 11.625], [-6.204, 5.381, 11.625], [-9.296, 5.372, 11.648], [-3.129, 1.819, 12.894], [-6.178, 1.777, 12.9], [-9.304, 1.792, 12.921], [-4.654, 4.478, 12.878], [-7.722, 4.489, 12.894], [-10.86, 4.512, 12.899], [-6.234, 7.15, 12.901], [-9.308, 7.166, 12.874], [-12.42, 7.131, 12.895], [-16.028, 11.333, 15.147], [-17.436, 13.435, 15.115], [-14.227, 7.344, 15.148], [-20.003, 13.122, 15.111], [-16.24, 8.844, 15.107], [-17.246, 6.583, 15.092], [-13.715, 12.32, 15.106], [-18.46, 11.049, 15.114], [-18.82, 8.643, 15.09], [-10.52, 6.264, 15.085], [-20.994, 10.884, 15.144], [-11.979, 8.401, 15.108], [-13.992, 9.858, 15.433], [-14.81, 12.77, 17.212], [-11.859, 6.603, 17.17], [-13.58, 8.392, 17.289], [-14.322, 5.906, 17.212], [-15.466, 10.232, 17.29], [-16.105, 7.686, 17.218], [-21.544, 13.324, 17.174], [-17.242, 12.112, 17.213], [-17.873, 9.632, 17.175], [-18.644, 7.163, 17.172], [-19.712, 11.538, 17.211], [-11.052, 9.106, 17.217], [-12.928, 10.941, 17.289], [-8.98, 5.723, 19.252], [-10.771, 7.584, 19.252], [-12.561, 9.444, 19.252], [-13.277, 6.963, 19.252], [-14.351, 11.304, 19.252], [-15.067, 8.824, 19.252], [-15.783, 6.343, 19.252], [-16.141, 13.164, 19.252], [-16.857, 10.684, 19.252], [-17.573, 8.204, 19.252], [-18.647, 12.544, 19.252], [-19.363, 10.064, 19.252], [-21.153, 11.924, 19.252], [-15.783, 11.718, 21.308], [-17.573, 13.578, 21.308], [-14.709, 7.377, 21.308], [-20.079, 12.958, 21.308], [-16.499, 9.237, 21.308], [-17.215, 6.757, 21.308], [-13.277, 12.338, 21.308], [-18.289, 11.097, 21.308], [-19.005, 8.617, 21.308], [-10.413, 6.137, 21.308], [-20.795, 10.477, 21.308], [-12.203, 7.997, 21.308], [-13.993, 9.857, 21.308]]}, "structure_relaxed_by_DFT": {"cell_angstrom": [[-4.654, 8.061, 0.0], [-9.308, 0.0, 0.0], [0.0, 0.0, 26.808]], "elements": ["Ta", "Ta", "Ta", "Ta", "Ta", "Ta", "Ta", "Ta", "Ta", "C", "C", "C", "C", "C", "C", "C", "C", "C", "Ta", "Ta", "Ta", "Ta", "Ta", "Ta", "Ta", "Ta", "Ta", "Ta", "Ta", "Ta", "Ta", "Ta", "Ta", "Ta", "Ta", "Ta", "C", "C", "C", "C", "C", "C", "C", "C", "C", "Ta", "Ta", "Ta", "Ta", "Ta", "Ta", "Ta", "Ta", "Ta", "Cu", "Cu", "Cu", "Cu", "Cu", "Cu", "Cu", "Cu", "Cu", "Cu", "Cu", "Cu", "Cu", "Cu", "Cu", "Cu", "Cu", "Cu", "Cu", "Cu", "Cu", "Cu", "Cu", "Cu", "Cu", "Cu", "Cu", "Cu", "Cu", "Cu", "Cu", "Cu", "Cu", "Cu", "Cu", "Cu", "Cu", "Cu", "Cu", "Cu", "Cu", "Cu", "Cu", "Cu", "Cu", "Cu", "Cu", "Cu", "Cu", "Cu", "Cu", "Cu"], "positions_angstrom": [[-1.55, 0.895, 5.5], [-4.653, 0.895, 5.5], [-7.756, 0.895, 5.5], [-3.101, 3.582, 5.5], [-6.204, 3.582, 5.5], [-9.307, 3.582, 5.5], [-4.653, 6.269, 5.5], [-7.756, 6.269, 5.5], [-10.858, 6.269, 5.5], [-13.962, 8.061, 6.71], [-7.756, 8.061, 6.71], [-10.859, 8.061, 6.71], [-10.859, 2.687, 6.71], [-4.654, 2.687, 6.71], [-7.756, 2.687, 6.71], [-12.411, 5.374, 6.71], [-6.205, 5.374, 6.71], [-9.308, 5.374, 6.71], [-3.103, 1.791, 7.956], [-6.206, 1.791, 7.956], [-9.308, 1.791, 7.956], [-4.654, 4.478, 7.956], [-7.757, 4.478, 7.956], [-10.86, 4.478, 7.956], [-6.206, 7.166, 7.956], [-9.308, 7.166, 7.956], [-12.411, 7.166, 7.956], [-1.549, 0.902, 10.444], [-4.659, 0.897, 10.415], [-7.768, 0.896, 10.443], [-3.096, 3.579, 10.426], [-6.216, 3.577, 10.427], [-9.308, 3.575, 10.443], [-4.658, 6.28, 10.427], [-7.758, 6.272, 10.415], [-10.862, 6.267, 10.415], [-0.008, 0.001, 11.694], [-3.107, 0.01, 11.658], [-6.216, -0.006, 11.658], [-1.55, 2.691, 11.695], [-4.663, 2.689, 11.639], [-7.758, 2.682, 11.692], [-3.104, 5.368, 11.64], [-6.204, 5.378, 11.64], [-9.302, 5.371, 11.657], [-3.139, 1.809, 12.905], [-6.178, 1.774, 12.908], [-9.309, 1.791, 12.951], [-4.657, 4.479, 12.882], [-7.73, 4.498, 12.904], [-10.863, 4.514, 12.908], [-6.241, 7.148, 12.909], [-9.312, 7.166, 12.87], [-12.413, 7.129, 12.904], [-16.053, 11.288, 15.116], [-17.405, 13.407, 15.075], [-14.177, 7.342, 15.117], [-19.989, 13.166, 15.074], [-16.209, 8.818, 15.077], [-17.262, 6.567, 15.047], [-13.755, 12.306, 15.075], [-18.496, 11.046, 15.074], [-18.796, 8.646, 15.047], [-10.523, 6.287, 15.045], [-21.012, 10.932, 15.114], [-11.969, 8.444, 15.074], [-13.986, 9.857, 15.424], [-14.825, 12.776, 17.158], [-11.857, 6.624, 17.109], [-13.572, 8.395, 17.248], [-14.303, 5.906, 17.161], [-15.454, 10.229, 17.249], [-16.092, 7.664, 17.161], [-21.553, 13.309, 17.11], [-17.243, 12.107, 17.161], [-17.844, 9.629, 17.11], [-18.635, 7.166, 17.126], [-19.71, 11.55, 17.16], [-11.03, 9.122, 17.159], [-12.923, 10.94, 17.248], [-8.972, 5.72, 19.184], [-10.762, 7.58, 19.184], [-12.552, 9.441, 19.184], [-13.268, 6.96, 19.184], [-14.342, 11.301, 19.184], [-15.058, 8.821, 19.184], [-15.774, 6.34, 19.184], [-16.132, 13.161, 19.184], [-16.848, 10.681, 19.184], [-17.564, 8.201, 19.184], [-18.638, 12.541, 19.184], [-19.354, 10.061, 19.184], [-21.145, 11.921, 19.184], [-15.774, 11.714, 21.24], [-17.564, 13.575, 21.24], [-14.7, 7.374, 21.24], [-20.071, 12.955, 21.24], [-16.49, 9.234, 21.24], [-17.206, 6.754, 21.24], [-13.268, 12.335, 21.24], [-18.28, 11.094, 21.24], [-18.996, 8.614, 21.24], [-10.404, 6.134, 21.24], [-20.787, 10.474, 21.24], [-12.194, 7.994, 21.24], [-13.984, 9.854, 21.24]]}, "work_of_adhesion_is_capped": "The calculated work to part is larger than the metal's own work of cohesion, so the work of adhesion is the latter. The work to part is the interface's, and a margin of under about 0.1 J/m² doesn't settle which would break first.", "run_times": ["search of a film's placings with PET-MAD (106 atoms): 61 s on 16 vCPUs (AMD EPYC).", "r²SCAN+rVV10 relaxation of a slab, 5 runs (52 to 106 atoms): 33 to 323 s each on 16 vCPUs (AMD EPYC)."]}